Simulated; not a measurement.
{"formula": "BaZnTe2O7", "space_group": "Ama2", "property": "point defect", "of": {"defect": "Cl on O's site", "site": ["O", "8c", 0.0061, 0.3442, 0.8092]}, "method": {"name": "r²SCAN supercell at one k-point, searched from several starting structures in PBEsol, corrected for its size, and set against HSE06's band edges", "program": "VASP 6.6.1, with our DFT code for the band edges and the permittivity, and pydefect 0.10.1 for the correction"}, "notes": ["Only the nearest neighbours are listed, so longer bonds may be left out.", "The remaining notes are on the crystal's structure and ground state.", "The gap of an oxide of Zn, Cd, In or tetravalent Sn in r²SCAN is often half the real one."], "caution": "Some of these results are doubtful; see the notes after them.", "values": {"stable_charges": null, "transition_levels": null, "formation_energy_with_fermi_level_at_valence_band_top_eV": null, "formation_energy_with_fermi_level_in_mid_gap_eV": null}, "structure": {"cell": {"a": 5.56, "b": 15.405, "c": 7.323}, "sites": [["Ba", "4b", 0.25, 0.2105, 0], ["Zn", "4b", 0.25, 0.1152, 0.4838], ["Te", "4b", 0.25, 0.4223, 0.7385], ["Te", "4b", 0.25, 0.4266, 0.2547], ["O", "4a", 0, 0, 0.1287], ["O", "4b", 0.25, 0.3654, 0.4985], ["O", "4b", 0.25, 0.4841, 0.9669], ["O", "8c", 0.006, 0.1443, 0.6894], ["O", "8c", 0.0061, 0.3442, 0.8092]], "relaxed_in": "r²SCAN", "starting_structure": "a measured one from the Crystallography Open Database"}, "ground_state": {"method": "r²SCAN", "program": "our DFT code", "energy_above_hull_meV_per_atom": 0, "magnetic_order": "none"}, "notes_on_the_results": {"notes": ["Charges from +1 to −1 were calculated, in a supercell of 88 atoms whose images lie 10.2 Å apart. There, at one mean-value k-point, away from Γ, VASP relaxed 13 defect structures with PBEsol, and then, with r²SCAN, the best at each charge that the defect held. A relaxation stops, often at its first step in the second functional, once it is predicted to gain under 4 meV more in the first or 8 meV in the second, and that gain is counted. One that runs out of steps may have up to 50 meV left. The size correction (after Kumagai and Oba) uses a static permittivity of 9.3 to 19.0 by axis. Of three sites it is on the one that is lowest at a charge of +1, by 0.30 and 0.69 eV in PBEsol. Its other charges were started only there, and on another site its levels may differ. Of the five sites that O has, only three were calculated.", "The band edges are HSE06's, by our DFT code, 3.6 eV apart. Aligned by the mean electrostatic potential, HSE06's valence-band top lies 0.92 eV below r²SCAN's, and its conduction-band bottom 0.29 eV above r²SCAN's, whose gap is 2.36 eV with the supercell's settings. These values leave out spin–orbit coupling, which hardly changes the ground state's gap. Unless it is said below, a deep level stays put while those edges move, so its depth changes by that edge's shift.", "The defect's levels aren't settled, since at a charge of −1 a run didn't finish or didn't settle.", "The study goes on without counting those runs of the defect, so none of the numbers below is settled. As the Fermi level rises through the gap, the defect's charge goes from +1 to −1. (+1/−1) lies 2.44 eV above the valence-band top and 1.13 eV below the conduction-band bottom. It takes more than one electron at once (negative U), and there the charge 0 lies 0.27 eV higher. A missing state could only deepen the donor level.", "At a charge of +1, it has 1 Zn at 2.34 Å, 1 Te at 2.48 Å and 1 O at 2.79 Å, where O had 1 Te at 1.89 Å, 1 Zn at 2.01 Å and 1 O at 2.85 Å, and lies 0.4 Å off the site. At a charge of −1, it has 1 Zn at 2.29 Å, 1 O at 2.69 Å and 1 Te at 2.77 Å, where O had 1 Te at 1.89 Å, 1 Zn at 2.01 Å and 1 O at 2.85 Å, and lies 0.8 Å off the site.", "Formation energy, not settled: 1.66 eV with the Fermi level in mid-gap (−0.13 eV at the valence-band top and 1.18 eV at the conduction-band bottom), under the conditions of growth that favour the defect most, with chemical potentials, counted from the elements at 0 K, of −1.20 eV for Cl and −1.16 eV for O, in equilibrium with Cl₂ gas at 1000 K and 1 bar, solid BaCl₂ from the Materials Project, solid BaTe₃O₇ from the Materials Project and solid Zn₂Te₃O₈ from the Materials Project. Where the energy is below zero, the defect would form until it had moved the Fermi level.", "At a charge of −1 the defect can capture a hole from the valence-band top, which frees 2.17 eV. Its luminescence isn't settled, since its levels aren't, so these numbers are only for information. The atoms then move, by 3.6 amu^½ Å in mass-weighted distance, and give 0.95 eV to phonons, so the emission peaks at 1.23 eV. Of that relaxation, 0.26 eV is the correction for the cell's size, mostly for the ions' polarisation beyond it. The motion and its forces are only those within the cell. By the forces that set off that motion, the phonons' mean energy is 46 meV, and so the Huang–Rhys factor is 20. That makes the band 0.49 eV wide at half its height in the cold, and 0.58 eV at 300 K. The two states' parabolas cross 0.40 eV up, which is the classical barrier to capture without light. Any error in HSE06's gap passes into these energies. This capture is at the level (0/−1), 2.17 eV above the valence-band top and 1.40 eV below the conduction-band bottom. That isn't among the levels above, since the state at a charge of 0 misses being stable by 0.27 eV where it comes nearest. In that state, with one unpaired electron and 67% of the atoms' spin on one Te and three O, it has 1 Zn at 2.31 Å, 1 Te at 2.64 Å and 1 O at 2.73 Å, where O had 1 Te at 1.89 Å, 1 Zn at 2.01 Å and 1 O at 2.85 Å, and lies 0.7 Å off the site.", "At a charge of −1 at least one starting structure didn't settle, or rearranged the whole cell, and is left out."], "on_the_method": {"known_error": "Twenty donors' levels were 0.15 eV from measured ones on average, but the seven deeper than 0.1 eV were 0.4 off and the worst 1.4; formation energies were 0.5 eV off for Schottky and Frenkel pairs, nearly all in halides, and a like calculation of neutral oxygen vacancies was 0.8 eV off."}}, "run_times": {"this_property": ["Our DFT code, r²SCAN single point (22 atoms, 36 k-points): 19 s on 4 vCPUs (AMD EPYC).", "Our DFT code, HSE06 single point with band energies (22 atoms, 36 k-points, bands at 2 k-points): 2.7 min on 16 vCPUs (AMD EPYC).", "Our DFT code, r²SCAN single point with band energies (22 atoms, 64 k-points, bands at 4 k-points): 25 s on 4 vCPUs (AMD EPYC).", "Our DFT code, r²SCAN DFPT Γ-point phonons, permittivity and Born charges with their ground state (22 atoms, 48 k-points, further k-points of its own for the field's response): 2.1 min on 16 vCPUs (AMD EPYC).", "pydefect, finite-size charge corrections, 11 runs: 2 to 4 s each on 4 vCPUs (AMD EPYC), summing to 35 s.", "Its runs, timed or not, include those on the perfect crystal, and any on an element, but not those behind its hull of competing phases."]}}